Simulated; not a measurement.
{"formula": "Y2H2TeSe", "space_group": "P-3m1", "property": "band gap", "method": {"name": "HSE06, without phonons or spin–orbit coupling, but for the values that name the coupling", "program": "dft", "known_error": "In our tests on 150 semiconductors to which it gave 1 to 4 eV, HSE06 missed the measured gap by 0.3 eV on average, and was up to about 1 eV too narrow in ionic ones."}, "notes": ["The change that spin–orbit coupling makes to the gap is from HSE06 made self-consistent with it.", "In our tests on 16 gaps under 4 eV, HSE06 with the coupling was 0.2 eV narrower than measured on average, and it can be 1 eV narrower in an ionic crystal."], "structure": {"cell": {"a": 3.919, "c": 8.211}, "sites": [["Y", "2d", "1/3", "2/3", 0.265], ["H", "2d", "1/3", "2/3", 0.7414], ["Te", "1a", 0, 0, 0], ["Se", "1b", 0, 0, 0.5]], "relaxed_in": "r²SCAN", "starting_structure": "a calculated one from the Alexandria database"}, "values": {"band_gap_eV": 2.43, "gap_type": "direct", "valence_top_at": "Γ", "conduction_bottom_at": "Γ", "least_direct_gap_eV": 2.43, "band_gap_with_spin_orbit_eV": 2.14, "least_direct_gap_with_spin_orbit_eV": 2.14}, "ground_state": {"method": "r²SCAN", "program": "dft", "energy_above_hull_meV_per_atom": 39, "band_gap_eV": 2.08, "band_gap_with_spin_orbit_eV": 1.82, "magnetic_order": "none"}, "run_times": {"this_property": ["HSE06 single point with band energies (6 atoms, 108 k-points, bands at 2 k-points): 15 s on 16 vCPUs (Intel Xeon).", "HSE06 single point (6 atoms, 50 k-points): 7 s on 16 vCPUs (Intel Xeon).", "HSE06+SOC single point (6 atoms, 50 k-points): 18 s on 16 vCPUs (Intel Xeon).", "Together these used 11 vCPU-minutes."]}}